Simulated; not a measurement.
{"material": "amorphous Al₀.₉B₀.₁O₁.₂₉N₀.₁₄ on GaN", "family": "amorphous insulators on GaN and silicon carbide", "design": {"channel": "GaN", "host": "Al", "guest": "B", "share": 0.1, "nitrogen": 0.1}, "what": "one periodic stack of amorphous Al₀.₉B₀.₁O₁.₂₉N₀.₁₄ and GaN(0001), with two interfaces", "formula": "Al50Ga120B5H18N129O78", "method": "Quenched from the melt with the learned potential PET-MAD, and partly relaxed in r²SCAN with the channel's inner planes held. The barriers use this stack's line-up, HSE06 edges for the channel, and dielectric-dependent PBE0 edges for the vibrating glass. The channel is two mirrored halves, whose backs are capped with hydrogen and face each other across a gap.", "check_against_measurements": {"summary": "Barriers for holes were compared with 18 photoemission values from three groups, mostly of simple oxides on GaN. A change of insulator within one group's values was 0.63 eV off, against 1.03 eV for predicting no change, but among the metal oxides alone it was hardly better than predicting no change. Barriers for electrons failed the same check (1.6 eV off, no better than no change), and oxynitrides, the interface's own dipole and the other properties are unchecked.", "properties": {"barrier for holes": {"bar": "missed, with an error in a change of 0.63 eV, where 0.5 was allowed and predicting no change gives 1.03", "least_change_taken_as_resolved": "0.65 eV"}}, "failed": {"barrier for electrons": "an error in a change of 1.63 eV, against a bar of 0.50 and 1.60 for predicting no change"}}, "known_limit": "Against 12 measured cases on GaN and SiC, ten of this method's conduction edges were within about 0.8 eV, as often high as low. MgO's was about 3 eV too low, and that of an oxide of Al and Ti 1.5 eV too high. So a change in the barrier for electrons between insulators was no better than predicting none.", "caveats": ["By our own rule, a cell is partly crystallised if its cations' strongest Bragg peak is over half a perfect crystal's. Glassy ones have 0.15 to 0.4 of it, and some lie between.", "The hybrid's gaps of these glasses can miss those of real films by about 2 eV either way. Silica's is 9.9 eV against a measured 8.9 (Afanas'ev and Stesmans, 2000), and MgO's barriers on GaN are 2.3 eV for holes and 0.1 for electrons, against a measured 1.2 and 2.8 (Supardan and colleagues, 2019)."], "against_photoemission": "This very pair wasn't compared. In the check's Al₂O₃ on GaN, the insulator's conduction edge over the channel's valence edge is 0.13 eV above the median of 3 series of measurements (whose values span 0.8 eV), and the barrier for holes is within 0.1 eV of the median of 2 series of measurements (whose values span 0.8 eV). Nitrogen moves the valence edge, and this design may miss by another amount.", "quench_ps": 13.8, "partly_crystallised": false, "strongest_bragg_peak_of_the_cations": 0.151, "barriers_ev": {"electrons": 2.616, "holes": 0.994}, "r2scan_gap_at_one_k_point_ev": 1.089, "largest_force_left_ev_angstrom": 0.087, "structure_from_learned_potential": {"lattice_angstrom": [[9.567, 5.524, 0.0], [-9.567, 5.524, 0.0], [0.0, 0.0, 47.428]], "sites_fractional": [["Ga", 0.9947, 0.4959, 0.5908], ["Ga", 0.1678, 0.8343, 0.5894], ["Ga", 0.9982, 0.0029, 0.5906], ["Ga", 0.1696, 0.3423, 0.5911], ["Ga", 0.3441, 0.6664, 0.5928], ["Ga", 0.3356, 0.1609, 0.5905], ["Ga", 0.5103, 0.5035, 0.5938], ["Ga", 0.6664, 0.8378, 0.5928], ["Ga", 0.5018, 0.9999, 0.5901], ["Ga", 0.665, 0.3304, 0.592], ["Ga", 0.8333, 0.667, 0.5907], ["Ga", 0.8326, 0.1713, 0.5906], ["N", 0.1697, 0.6642, 0.5804], ["N", 0.334, 0.9968, 0.5762], ["N", 0.1688, 0.1699, 0.58], ["N", 0.3428, 0.5013, 0.5779], ["N", 0.5025, 0.8341, 0.5772], ["N", 0.5001, 0.333, 0.5783], ["N", 0.6695, 0.6728, 0.5789], ["N", 0.8333, 0.0028, 0.5782], ["N", 0.666, 0.1668, 0.5772], ["N", 0.8306, 0.4993, 0.5775], ["N", 0.0, 0.8357, 0.5779], ["N", 0.0004, 0.334, 0.5771], ["Ga", 0.1678, 0.6659, 0.5375], ["Ga", 0.334, 0.9999, 0.5358], ["Ga", 0.1674, 0.1676, 0.5373], ["Ga", 0.3356, 0.5006, 0.5371], ["Ga", 0.5004, 0.8331, 0.5367], ["Ga", 0.5005, 0.3341, 0.5372], ["Ga", 0.6661, 0.6673, 0.5373], ["Ga", 0.8325, 0.9999, 0.5368], ["Ga", 0.6664, 0.1669, 0.5364], ["Ga", 0.8324, 0.4994, 0.5366], ["Ga", 0.9996, 0.8335, 0.5365], ["Ga", 0.0, 0.3332, 0.5363], ["N", 0.0, 0.5, 0.5233], ["N", 0.1667, 0.8333, 0.5233], ["N", 0.0, 0.0, 0.5233], ["N", 0.1667, 0.3333, 0.5233], ["N", 0.3333, 0.6667, 0.5233], ["N", 0.3333, 0.1667, 0.5233], ["N", 0.5, 0.5, 0.5233], ["N", 0.6667, 0.8333, 0.5233], ["N", 0.5, 0.0, 0.5233], ["N", 0.6667, 0.3333, 0.5233], ["N", 0.8333, 0.6667, 0.5233], ["N", 0.8333, 0.1667, 0.5233], ["Ga", 0.0, 0.5, 0.4821], ["Ga", 0.1667, 0.8333, 0.4821], ["Ga", 0.0, 0.0, 0.4821], ["Ga", 0.1667, 0.3333, 0.4821], ["Ga", 0.3333, 0.6667, 0.4821], ["Ga", 0.3333, 0.1667, 0.4821], ["Ga", 0.5, 0.5, 0.4821], ["Ga", 0.6667, 0.8333, 0.4821], ["Ga", 0.5, 0.0, 0.4821], ["Ga", 0.6667, 0.3333, 0.4821], ["Ga", 0.8333, 0.6667, 0.4821], ["Ga", 0.8333, 0.1667, 0.4821], ["N", 0.1667, 0.6667, 0.4686], ["N", 0.3333, 1.0, 0.4686], ["N", 0.1667, 0.1667, 0.4686], ["N", 0.3333, 0.5, 0.4686], ["N", 0.5, 0.8333, 0.4686], ["N", 0.5, 0.3333, 0.4686], ["N", 0.6667, 0.6667, 0.4686], ["N", 0.8333, 1.0, 0.4686], ["N", 0.6667, 0.1667, 0.4686], ["N", 0.8333, 0.5, 0.4686], ["N", 0.0, 0.8333, 0.4686], ["N", 1.0, 0.3333, 0.4686], ["Ga", 0.1667, 0.6667, 0.4273], ["Ga", 0.3333, 1.0, 0.4273], ["Ga", 0.1667, 0.1667, 0.4273], ["Ga", 0.3333, 0.5, 0.4273], ["Ga", 0.5, 0.8333, 0.4273], ["Ga", 0.5, 0.3333, 0.4273], ["Ga", 0.6667, 0.6667, 0.4273], ["Ga", 0.8333, 1.0, 0.4273], ["Ga", 0.6667, 0.1667, 0.4273], ["Ga", 0.8333, 0.5, 0.4273], ["Ga", 0.0, 0.8333, 0.4273], ["Ga", 1.0, 0.3333, 0.4273], ["N", 0.0, 0.5, 0.4138], ["N", 0.1667, 0.8333, 0.4138], ["N", 0.0, 0.0, 0.4138], ["N", 0.1667, 0.3333, 0.4138], ["N", 0.3333, 0.6667, 0.4138], ["N", 0.3333, 0.1667, 0.4138], ["N", 0.5, 0.5, 0.4138], ["N", 0.6667, 0.8333, 0.4138], ["N", 0.5, 0.0, 0.4138], ["N", 0.6667, 0.3333, 0.4138], ["N", 0.8333, 0.6667, 0.4138], ["N", 0.8333, 0.1667, 0.4138], ["Ga", 0.0, 0.5, 0.3725], ["Ga", 0.1667, 0.8333, 0.3725], ["Ga", 0.0, 0.0, 0.3725], ["Ga", 0.1667, 0.3333, 0.3725], ["Ga", 0.3333, 0.6667, 0.3725], ["Ga", 0.3333, 0.1667, 0.3725], ["Ga", 0.5, 0.5, 0.3725], ["Ga", 0.6667, 0.8333, 0.3725], ["Ga", 0.5, 0.0, 0.3725], ["Ga", 0.6667, 0.3333, 0.3725], ["Ga", 0.8333, 0.6667, 0.3725], ["Ga", 0.8333, 0.1667, 0.3725], ["N", 0.1667, 0.6667, 0.359], ["N", 0.3333, 1.0, 0.359], ["N", 0.1667, 0.1667, 0.359], ["N", 0.3333, 0.5, 0.359], ["N", 0.5, 0.8333, 0.359], ["N", 0.5, 0.3333, 0.359], ["N", 0.6667, 0.6667, 0.359], ["N", 0.8333, 1.0, 0.359], ["N", 0.6667, 0.1667, 0.359], ["N", 0.8333, 0.5, 0.359], ["N", 0.0, 0.8333, 0.359], ["N", 1.0, 0.3333, 0.359], ["H", 0.3333, 1.0, 0.3375], ["H", 0.1667, 0.1667, 0.3375], ["H", 0.3333, 0.5, 0.3375], ["H", 0.5, 0.8333, 0.3375], ["H", 0.6667, 0.6667, 0.3375], ["H", 0.6667, 0.1667, 0.3375], ["H", 0.8333, 0.5, 0.3375], ["H", 0.0, 0.8333, 0.3375], ["H", 1.0, 0.3333, 0.3375], ["Ga", 0.0031, 0.5007, 0.0019], ["Ga", 0.1734, 0.8307, 0.002], ["Ga", 0.0025, 0.9971, 0.0055], ["Ga", 0.1697, 0.3358, 0.0017], ["Ga", 0.3359, 0.6591, 0.9994], ["Ga", 0.3421, 0.1663, 0.0001], ["Ga", 0.5071, 0.5067, 0.0021], ["Ga", 0.6678, 0.8311, 0.9995], ["Ga", 0.5086, 0.0025, 0.9973], ["Ga", 0.6703, 0.3316, 0.0002], ["Ga", 0.8377, 0.6695, 0.9997], ["Ga", 0.8422, 0.1683, 0.9962], ["N", 0.1712, 0.6645, 0.0143], ["N", 0.3413, 0.9997, 0.0134], ["N", 0.1717, 0.1648, 0.0129], ["N", 0.3363, 0.4976, 0.0153], ["N", 0.4997, 0.8323, 0.0122], ["N", 0.5042, 0.335, 0.0129], ["N", 0.6738, 0.6713, 0.0147], ["N", 0.8364, 0.0, 0.0126], ["N", 0.6729, 0.1649, 0.0129], ["N", 0.8346, 0.5011, 0.0134], ["N", 0.0078, 0.8341, 0.0145], ["N", 0.0034, 0.3338, 0.0142], ["Ga", 0.1676, 0.6659, 0.0552], ["Ga", 0.3355, 1.0, 0.0546], ["Ga", 0.1686, 0.1676, 0.0553], ["Ga", 0.3338, 0.5005, 0.0555], ["Ga", 0.4993, 0.8335, 0.0539], ["Ga", 0.5011, 0.3339, 0.0547], ["Ga", 0.6678, 0.6678, 0.0551], ["Ga", 0.832, 0.0005, 0.0547], ["Ga", 0.6674, 0.1657, 0.0539], ["Ga", 0.8331, 0.5, 0.0547], ["Ga", 0.0006, 0.832, 0.0557], ["Ga", 0.9996, 0.3328, 0.0548], ["N", 0.0, 0.5, 0.0683], ["N", 0.1667, 0.8333, 0.0683], ["N", 0.0, 0.0, 0.0683], ["N", 0.1667, 0.3333, 0.0683], ["N", 0.3333, 0.6667, 0.0683], ["N", 0.3333, 0.1667, 0.0683], ["N", 0.5, 0.5, 0.0683], ["N", 0.6667, 0.8333, 0.0683], ["N", 0.5, 0.0, 0.0683], ["N", 0.6667, 0.3333, 0.0683], ["N", 0.8333, 0.6667, 0.0683], ["N", 0.8333, 0.1667, 0.0683], ["Ga", 0.0, 0.5, 0.1095], ["Ga", 0.1667, 0.8333, 0.1095], ["Ga", 0.0, 0.0, 0.1095], ["Ga", 0.1667, 0.3333, 0.1095], ["Ga", 0.3333, 0.6667, 0.1095], ["Ga", 0.3333, 0.1667, 0.1095], ["Ga", 0.5, 0.5, 0.1095], ["Ga", 0.6667, 0.8333, 0.1095], ["Ga", 0.5, 0.0, 0.1095], ["Ga", 0.6667, 0.3333, 0.1095], ["Ga", 0.8333, 0.6667, 0.1095], ["Ga", 0.8333, 0.1667, 0.1095], ["N", 0.1667, 0.6667, 0.123], ["N", 0.3333, 1.0, 0.123], ["N", 0.1667, 0.1667, 0.123], ["N", 0.3333, 0.5, 0.123], ["N", 0.5, 0.8333, 0.123], ["N", 0.5, 0.3333, 0.123], ["N", 0.6667, 0.6667, 0.123], ["N", 0.8333, 1.0, 0.123], ["N", 0.6667, 0.1667, 0.123], ["N", 0.8333, 0.5, 0.123], ["N", 0.0, 0.8333, 0.123], ["N", 1.0, 0.3333, 0.123], ["Ga", 0.1667, 0.6667, 0.1643], ["Ga", 0.3333, 1.0, 0.1643], ["Ga", 0.1667, 0.1667, 0.1643], ["Ga", 0.3333, 0.5, 0.1643], ["Ga", 0.5, 0.8333, 0.1643], ["Ga", 0.5, 0.3333, 0.1643], ["Ga", 0.6667, 0.6667, 0.1643], ["Ga", 0.8333, 1.0, 0.1643], ["Ga", 0.6667, 0.1667, 0.1643], ["Ga", 0.8333, 0.5, 0.1643], ["Ga", 0.0, 0.8333, 0.1643], ["Ga", 1.0, 0.3333, 0.1643], ["N", 0.0, 0.5, 0.1778], ["N", 0.1667, 0.8333, 0.1778], ["N", 0.0, 0.0, 0.1778], ["N", 0.1667, 0.3333, 0.1778], ["N", 0.3333, 0.6667, 0.1778], ["N", 0.3333, 0.1667, 0.1778], ["N", 0.5, 0.5, 0.1778], ["N", 0.6667, 0.8333, 0.1778], ["N", 0.5, 0.0, 0.1778], ["N", 0.6667, 0.3333, 0.1778], ["N", 0.8333, 0.6667, 0.1778], ["N", 0.8333, 0.1667, 0.1778], ["Ga", 0.0, 0.5, 0.219], ["Ga", 0.1667, 0.8333, 0.219], ["Ga", 0.0, 0.0, 0.219], ["Ga", 0.1667, 0.3333, 0.219], ["Ga", 0.3333, 0.6667, 0.219], ["Ga", 0.3333, 0.1667, 0.219], ["Ga", 0.5, 0.5, 0.219], ["Ga", 0.6667, 0.8333, 0.219], ["Ga", 0.5, 0.0, 0.219], ["Ga", 0.6667, 0.3333, 0.219], ["Ga", 0.8333, 0.6667, 0.219], ["Ga", 0.8333, 0.1667, 0.219], ["N", 0.1667, 0.6667, 0.2325], ["N", 0.3333, 1.0, 0.2325], ["N", 0.1667, 0.1667, 0.2325], ["N", 0.3333, 0.5, 0.2325], ["N", 0.5, 0.8333, 0.2325], ["N", 0.5, 0.3333, 0.2325], ["N", 0.6667, 0.6667, 0.2325], ["N", 0.8333, 1.0, 0.2325], ["N", 0.6667, 0.1667, 0.2325], ["N", 0.8333, 0.5, 0.2325], ["N", 0.0, 0.8333, 0.2325], ["N", 1.0, 0.3333, 0.2325], ["H", 0.3333, 1.0, 0.254], ["H", 0.1667, 0.1667, 0.254], ["H", 0.3333, 0.5, 0.254], ["H", 0.5, 0.8333, 0.254], ["H", 0.6667, 0.6667, 0.254], ["H", 0.6667, 0.1667, 0.254], ["H", 0.8333, 0.5, 0.254], ["H", 0.0, 0.8333, 0.254], ["H", 1.0, 0.3333, 0.254], ["O", 0.8477, 0.7116, 0.9634], ["O", 0.2169, 0.8798, 0.724], ["Al", 0.5231, 0.747, 0.8249], ["O", 0.2743, 0.5388, 0.6736], ["O", 0.3009, 0.1475, 0.7243], ["O", 0.6721, 0.6311, 0.6921], ["Al", 0.0776, 0.8681, 0.7023], ["Al", 0.8006, 0.3155, 0.6522], ["Al", 0.8329, 0.029, 0.6447], ["O", 0.5348, 0.0263, 0.9562], ["O", 0.2048, 0.7103, 0.768], ["O", 0.9589, 0.8817, 0.828], ["O", 0.3658, 0.1348, 0.6284], ["Al", 0.0443, 0.0373, 0.8943], ["B", 0.8263, 0.1438, 0.7446], ["O", 0.6587, 0.8249, 0.8522], ["B", 0.6065, 0.3718, 0.748], ["Al", 0.5186, 0.1788, 0.9397], ["O", 0.2947, 0.6131, 0.9615], ["Al", 0.5962, 0.2342, 0.699], ["O", 0.673, 0.3874, 0.722], ["N", 0.0708, 0.0014, 0.9368], ["Al", 0.8981, 0.8057, 0.7451], ["O", 0.9795, 0.7831, 0.6716], ["O", 0.1803, 0.817, 0.9628], ["Al", 0.6949, 0.5759, 0.6551], ["N", 0.4625, 0.676, 0.7419], ["O", 0.4838, 0.5316, 0.9156], ["Al", 0.2782, 0.6036, 0.7498], ["O", 0.6221, 0.8805, 0.7943], ["Al", 0.1123, 0.7062, 0.7375], ["O", 0.1677, 0.4511, 0.7667], ["O", 0.4775, 0.9641, 0.6284], ["O", 0.8821, 0.955, 0.8777], ["B", 0.3881, 0.5034, 0.8585], ["O", 0.6374, 0.159, 0.8076], ["Al", 0.9492, 0.6171, 0.6532], ["O", 0.4085, 0.6729, 0.6298], ["Al", 0.597, 0.7229, 0.7133], ["N", 0.8758, 0.2055, 0.9584], ["Al", 0.5978, 0.9294, 0.9369], ["O", 0.529, 0.2352, 0.756], ["Al", 0.3516, 0.4588, 0.9436], ["O", 0.9544, 0.4707, 0.6295], ["Al", 0.7004, 0.8634, 0.8913], ["O", 0.1841, 0.4156, 0.6269], ["Al", 0.2567, 0.6817, 0.6852], ["N", 0.5282, 0.4937, 0.6344], ["O", 0.0775, 0.5579, 0.835], ["Al", 0.6283, 0.5026, 0.7989], ["Al", 0.3347, 0.9693, 0.6463], ["O", 0.8513, 0.1756, 0.7732], ["O", 0.729, 0.7802, 0.7431], ["O", 0.1972, 0.3307, 0.9635], ["O", 0.7772, 0.3641, 0.8573], ["O", 0.5775, 0.8412, 0.6872], ["Al", 0.1338, 0.1939, 0.9382], ["O", 0.2309, 0.8107, 0.8623], ["B", 0.0166, 0.8604, 0.804], ["Al", 0.8419, 0.9385, 0.8416], ["Al", 0.4967, 0.166, 0.7897], ["O", 0.3129, 0.3096, 0.6581], ["Al", 0.1657, 0.6507, 0.9482], ["O", 0.3276, 0.9766, 0.917], ["O", 0.9675, 0.8379, 0.7784], ["N", 0.556, 0.285, 0.9073], ["Al", 0.5985, 0.6853, 0.9357], ["O", 0.1064, 0.6295, 0.6649], ["B", 0.9279, 0.662, 0.8911], ["Al", 0.1356, 0.1237, 0.7337], ["Al", 0.6828, 0.3263, 0.8254], ["O", 0.7607, 0.7738, 0.9163], ["Al", 0.2759, 0.8373, 0.7938], ["Al", 0.7868, 0.558, 0.7058], ["Al", 0.4763, 0.3029, 0.6444], ["O", 0.3683, 0.7879, 0.817], ["O", 0.9547, 0.6865, 0.8624], ["O", 0.9447, 0.2395, 0.73], ["Al", 0.9142, 0.5371, 0.8392], ["O", 0.0179, 0.7731, 0.9085], ["O", 0.4071, 0.4033, 0.8661], ["Al", 0.1025, 0.8623, 0.8507], ["O", 0.6464, 0.8359, 0.9613], ["Al", 0.0631, 0.9216, 0.6478], ["Al", 0.8723, 0.1767, 0.9202], ["Al", 0.4504, 0.3668, 0.9009], ["Al", 0.982, 0.2165, 0.6941], ["Al", 0.8508, 0.356, 0.9496], ["O", 0.1988, 0.0121, 0.674], ["N", 0.7839, 0.5079, 0.8129], ["O", 0.3602, 0.8493, 0.67], ["O", 0.5197, 0.3068, 0.8116], ["Al", 0.1014, 0.4708, 0.6526], ["O", 0.6479, 0.3076, 0.6307], ["O", 0.2972, 0.2941, 0.9221], ["O", 0.3614, 0.1376, 0.9616], ["O", 0.8294, 0.1751, 0.6296], ["O", 0.8246, 0.5456, 0.9017], ["N", 0.375, 0.6077, 0.8488], ["Al", 0.2222, 0.824, 0.8987], ["O", 0.8415, 0.6658, 0.6298], ["O", 0.1657, 0.8677, 0.6281], ["Al", 0.5957, 0.7423, 0.7695], ["O", 0.5377, 0.7855, 0.9135], ["O", 0.6965, 0.1829, 0.6792], ["Al", 0.6553, 0.0228, 0.6989], ["O", 0.5754, 0.6356, 0.8013], ["O", 0.7151, 0.036, 0.7339], ["O", 0.6764, 0.8804, 0.6324], ["N", 0.9423, 0.6846, 0.7263], ["O", 0.9711, 0.3381, 0.6726], ["O", 0.85, 0.0793, 0.8255], ["O", 0.0283, 0.1839, 0.9089], ["O", 0.0094, 0.9523, 0.7237], ["O", 0.1894, 0.6684, 0.913], ["Al", 0.2849, 0.1971, 0.6868], ["O", 0.9976, 0.5155, 0.9621], ["Al", 0.2276, 0.9808, 0.9443], ["Al", 0.503, 0.8352, 0.649], ["O", 0.5121, 0.0646, 0.7147], ["O", 0.1488, 0.0035, 0.8728], ["Al", 0.7324, 0.0655, 0.8009], ["O", 0.1916, 0.6245, 0.7192], ["N", 0.7895, 0.4844, 0.6715], ["O", 0.6783, 0.3164, 0.9611], ["O", 0.8417, 0.0545, 0.6814], ["O", 0.725, 0.0236, 0.91], ["O", 0.4701, 0.2443, 0.6797], ["Al", 0.0464, 0.2826, 0.7651], ["Al", 0.3514, 0.4823, 0.6471], ["O", 0.1037, 0.1657, 0.7659], ["O", 0.5047, 0.5472, 0.9651], ["O", 0.9759, 0.0005, 0.6317], ["Al", 0.2477, 0.6717, 0.844], ["O", 0.1359, 0.2112, 0.7016], ["O", 0.6229, 0.4831, 0.7619], ["Al", 0.3713, 0.0401, 0.7363], ["Al", 0.7333, 0.3662, 0.8934], ["Al", 0.9175, 0.8113, 0.934], ["O", 0.1405, 0.8581, 0.8125], ["O", 0.368, 0.0021, 0.7757], ["O", 0.841, 0.3178, 0.9131]]}, "structure_after_r2scan": {"lattice_angstrom": [[9.567, 5.524, 0.0], [-9.567, 5.524, 0.0], [0.0, 0.0, 47.428]], "sites_fractional": [["Ga", 0.9905, 0.495, 0.5911], ["Ga", 0.1642, 0.8342, 0.5896], ["Ga", 0.9943, 0.0021, 0.5908], ["Ga", 0.1653, 0.3419, 0.5913], ["Ga", 0.3399, 0.6657, 0.5928], ["Ga", 0.3323, 0.1606, 0.5905], ["Ga", 0.5059, 0.5027, 0.5938], ["Ga", 0.6626, 0.8373, 0.5929], ["Ga", 0.498, 0.9992, 0.5904], ["Ga", 0.6614, 0.3298, 0.5924], ["Ga", 0.8294, 0.6661, 0.5907], ["Ga", 0.829, 0.1705, 0.5908], ["N", 0.1659, 0.6639, 0.5803], ["N", 0.3309, 0.9965, 0.5762], ["N", 0.1653, 0.1694, 0.58], ["N", 0.3386, 0.5007, 0.5779], ["N", 0.4991, 0.8336, 0.5773], ["N", 0.497, 0.3326, 0.5782], ["N", 0.6658, 0.6724, 0.5789], ["N", 0.8299, 0.0023, 0.5781], ["N", 0.6625, 0.1662, 0.5774], ["N", 0.827, 0.4987, 0.5775], ["N", 0.9965, 0.8353, 0.5778], ["N", 0.9967, 0.3335, 0.5771], ["Ga", 0.1673, 0.6659, 0.5377], ["Ga", 0.3338, 0.9999, 0.536], ["Ga", 0.1669, 0.1676, 0.5374], ["Ga", 0.3352, 0.5005, 0.5372], ["Ga", 0.5001, 0.8332, 0.5368], ["Ga", 0.5003, 0.3341, 0.5373], ["Ga", 0.6658, 0.6674, 0.5375], ["Ga", 0.8321, 0.9999, 0.537], ["Ga", 0.666, 0.1669, 0.5367], ["Ga", 0.832, 0.4993, 0.5368], ["Ga", 0.9991, 0.8334, 0.5366], ["Ga", 0.9995, 0.3332, 0.5365], ["N", 0.0, 0.5, 0.5233], ["N", 0.1667, 0.8333, 0.5233], ["N", 0.0, 0.0, 0.5233], ["N", 0.1667, 0.3333, 0.5233], ["N", 0.3333, 0.6667, 0.5233], ["N", 0.3333, 0.1667, 0.5233], ["N", 0.5, 0.5, 0.5233], ["N", 0.6667, 0.8333, 0.5233], ["N", 0.5, 0.0, 0.5233], ["N", 0.6667, 0.3333, 0.5233], ["N", 0.8333, 0.6667, 0.5233], ["N", 0.8333, 0.1667, 0.5233], ["Ga", 0.0, 0.5, 0.4821], ["Ga", 0.1667, 0.8333, 0.4821], ["Ga", 0.0, 0.0, 0.4821], ["Ga", 0.1667, 0.3333, 0.4821], ["Ga", 0.3333, 0.6667, 0.4821], ["Ga", 0.3333, 0.1667, 0.4821], ["Ga", 0.5, 0.5, 0.4821], ["Ga", 0.6667, 0.8333, 0.4821], ["Ga", 0.5, 0.0, 0.4821], ["Ga", 0.6667, 0.3333, 0.4821], ["Ga", 0.8333, 0.6667, 0.4821], ["Ga", 0.8333, 0.1667, 0.4821], ["N", 0.1667, 0.6667, 0.4686], ["N", 0.3333, 1.0, 0.4686], ["N", 0.1667, 0.1667, 0.4686], ["N", 0.3333, 0.5, 0.4686], ["N", 0.5, 0.8333, 0.4686], ["N", 0.5, 0.3333, 0.4686], ["N", 0.6667, 0.6667, 0.4686], ["N", 0.8333, 1.0, 0.4686], ["N", 0.6667, 0.1667, 0.4686], ["N", 0.8333, 0.5, 0.4686], ["N", 0.0, 0.8333, 0.4686], ["N", 1.0, 0.3333, 0.4686], ["Ga", 0.1667, 0.6667, 0.4273], ["Ga", 0.3333, 1.0, 0.4273], ["Ga", 0.1667, 0.1667, 0.4273], ["Ga", 0.3333, 0.5, 0.4273], ["Ga", 0.5, 0.8333, 0.4273], ["Ga", 0.5, 0.3333, 0.4273], ["Ga", 0.6667, 0.6667, 0.4273], ["Ga", 0.8333, 1.0, 0.4273], ["Ga", 0.6667, 0.1667, 0.4273], ["Ga", 0.8333, 0.5, 0.4273], ["Ga", 0.0, 0.8333, 0.4273], ["Ga", 1.0, 0.3333, 0.4273], ["N", 0.0, 0.5, 0.4138], ["N", 0.1667, 0.8333, 0.4138], ["N", 0.0, 0.0, 0.4138], ["N", 0.1667, 0.3333, 0.4138], ["N", 0.3333, 0.6667, 0.4138], ["N", 0.3333, 0.1667, 0.4138], ["N", 0.5, 0.5, 0.4138], ["N", 0.6667, 0.8333, 0.4138], ["N", 0.5, 0.0, 0.4138], ["N", 0.6667, 0.3333, 0.4138], ["N", 0.8333, 0.6667, 0.4138], ["N", 0.8333, 0.1667, 0.4138], ["Ga", 0.0, 0.5, 0.3725], ["Ga", 0.1667, 0.8333, 0.3725], ["Ga", 0.0, 0.0, 0.3725], ["Ga", 0.1667, 0.3333, 0.3725], ["Ga", 0.3333, 0.6667, 0.3725], ["Ga", 0.3333, 0.1667, 0.3725], ["Ga", 0.5, 0.5, 0.3725], ["Ga", 0.6667, 0.8333, 0.3725], ["Ga", 0.5, 0.0, 0.3725], ["Ga", 0.6667, 0.3333, 0.3725], ["Ga", 0.8333, 0.6667, 0.3725], ["Ga", 0.8333, 0.1667, 0.3725], ["N", 0.1667, 0.6667, 0.359], ["N", 0.3333, 1.0, 0.359], ["N", 0.1667, 0.1667, 0.359], ["N", 0.3333, 0.5, 0.359], ["N", 0.5, 0.8333, 0.359], ["N", 0.5, 0.3333, 0.359], ["N", 0.6667, 0.6667, 0.359], ["N", 0.8333, 1.0, 0.359], ["N", 0.6667, 0.1667, 0.359], ["N", 0.8333, 0.5, 0.359], ["N", 0.0, 0.8333, 0.359], ["N", 1.0, 0.3333, 0.359], ["H", 0.3333, 1.0, 0.3375], ["H", 0.1667, 0.1667, 0.3375], ["H", 0.3333, 0.5, 0.3375], ["H", 0.5, 0.8333, 0.3375], ["H", 0.6667, 0.6667, 0.3375], ["H", 0.6667, 0.1667, 0.3375], ["H", 0.8333, 0.5, 0.3375], ["H", 0.0, 0.8333, 0.3375], ["H", 1.0, 0.3333, 0.3375], ["Ga", 0.0008, 0.5002, 0.0018], ["Ga", 0.1715, 0.8305, 0.0017], ["Ga", 0.0005, 0.9963, 0.0043], ["Ga", 0.1673, 0.3349, 0.0018], ["Ga", 0.3335, 0.6583, 0.999], ["Ga", 0.3388, 0.1655, 0.9998], ["Ga", 0.5047, 0.5067, 0.0016], ["Ga", 0.6652, 0.8313, 0.999], ["Ga", 0.5061, 0.0028, 0.9971], ["Ga", 0.6682, 0.332, 0.0005], ["Ga", 0.8357, 0.67, 0.9995], ["Ga", 0.8398, 0.1689, 0.9958], ["N", 0.1695, 0.6641, 0.0141], ["N", 0.3393, 0.9997, 0.0133], ["N", 0.1695, 0.1643, 0.013], ["N", 0.3343, 0.4976, 0.0152], ["N", 0.4971, 0.8321, 0.0121], ["N", 0.5017, 0.3348, 0.0128], ["N", 0.6714, 0.6713, 0.0145], ["N", 0.8347, 1.0, 0.0122], ["N", 0.6704, 0.1648, 0.0129], ["N", 0.8329, 0.5015, 0.0135], ["N", 0.0062, 0.8339, 0.0143], ["N", 0.0012, 0.3336, 0.0141], ["Ga", 0.1675, 0.6659, 0.055], ["Ga", 0.3353, 1.0, 0.0544], ["Ga", 0.1681, 0.1671, 0.055], ["Ga", 0.3335, 0.5005, 0.0553], ["Ga", 0.4989, 0.8335, 0.0537], ["Ga", 0.5006, 0.3339, 0.0545], ["Ga", 0.6675, 0.6679, 0.0549], ["Ga", 0.832, 0.0005, 0.0543], ["Ga", 0.6671, 0.1655, 0.0539], ["Ga", 0.8329, 0.5003, 0.0546], ["Ga", 0.0005, 0.8324, 0.0554], ["Ga", 0.9993, 0.3328, 0.0547], ["N", 0.0, 0.5, 0.0683], ["N", 0.1667, 0.8333, 0.0683], ["N", 0.0, 0.0, 0.0683], ["N", 0.1667, 0.3333, 0.0683], ["N", 0.3333, 0.6667, 0.0683], ["N", 0.3333, 0.1667, 0.0683], ["N", 0.5, 0.5, 0.0683], ["N", 0.6667, 0.8333, 0.0683], ["N", 0.5, 0.0, 0.0683], ["N", 0.6667, 0.3333, 0.0683], ["N", 0.8333, 0.6667, 0.0683], ["N", 0.8333, 0.1667, 0.0683], ["Ga", 0.0, 0.5, 0.1095], ["Ga", 0.1667, 0.8333, 0.1095], ["Ga", 0.0, 0.0, 0.1095], ["Ga", 0.1667, 0.3333, 0.1095], ["Ga", 0.3333, 0.6667, 0.1095], ["Ga", 0.3333, 0.1667, 0.1095], ["Ga", 0.5, 0.5, 0.1095], ["Ga", 0.6667, 0.8333, 0.1095], ["Ga", 0.5, 0.0, 0.1095], ["Ga", 0.6667, 0.3333, 0.1095], ["Ga", 0.8333, 0.6667, 0.1095], ["Ga", 0.8333, 0.1667, 0.1095], ["N", 0.1667, 0.6667, 0.123], ["N", 0.3333, 1.0, 0.123], ["N", 0.1667, 0.1667, 0.123], ["N", 0.3333, 0.5, 0.123], ["N", 0.5, 0.8333, 0.123], ["N", 0.5, 0.3333, 0.123], ["N", 0.6667, 0.6667, 0.123], ["N", 0.8333, 1.0, 0.123], ["N", 0.6667, 0.1667, 0.123], ["N", 0.8333, 0.5, 0.123], ["N", 0.0, 0.8333, 0.123], ["N", 1.0, 0.3333, 0.123], ["Ga", 0.1667, 0.6667, 0.1643], ["Ga", 0.3333, 1.0, 0.1643], ["Ga", 0.1667, 0.1667, 0.1643], ["Ga", 0.3333, 0.5, 0.1643], ["Ga", 0.5, 0.8333, 0.1643], ["Ga", 0.5, 0.3333, 0.1643], ["Ga", 0.6667, 0.6667, 0.1643], ["Ga", 0.8333, 1.0, 0.1643], ["Ga", 0.6667, 0.1667, 0.1643], ["Ga", 0.8333, 0.5, 0.1643], ["Ga", 0.0, 0.8333, 0.1643], ["Ga", 1.0, 0.3333, 0.1643], ["N", 0.0, 0.5, 0.1778], ["N", 0.1667, 0.8333, 0.1778], ["N", 0.0, 0.0, 0.1778], ["N", 0.1667, 0.3333, 0.1778], ["N", 0.3333, 0.6667, 0.1778], ["N", 0.3333, 0.1667, 0.1778], ["N", 0.5, 0.5, 0.1778], ["N", 0.6667, 0.8333, 0.1778], ["N", 0.5, 0.0, 0.1778], ["N", 0.6667, 0.3333, 0.1778], ["N", 0.8333, 0.6667, 0.1778], ["N", 0.8333, 0.1667, 0.1778], ["Ga", 0.0, 0.5, 0.219], ["Ga", 0.1667, 0.8333, 0.219], ["Ga", 0.0, 0.0, 0.219], ["Ga", 0.1667, 0.3333, 0.219], ["Ga", 0.3333, 0.6667, 0.219], ["Ga", 0.3333, 0.1667, 0.219], ["Ga", 0.5, 0.5, 0.219], ["Ga", 0.6667, 0.8333, 0.219], ["Ga", 0.5, 0.0, 0.219], ["Ga", 0.6667, 0.3333, 0.219], ["Ga", 0.8333, 0.6667, 0.219], ["Ga", 0.8333, 0.1667, 0.219], ["N", 0.1667, 0.6667, 0.2325], ["N", 0.3333, 1.0, 0.2325], ["N", 0.1667, 0.1667, 0.2325], ["N", 0.3333, 0.5, 0.2325], ["N", 0.5, 0.8333, 0.2325], ["N", 0.5, 0.3333, 0.2325], ["N", 0.6667, 0.6667, 0.2325], ["N", 0.8333, 1.0, 0.2325], ["N", 0.6667, 0.1667, 0.2325], ["N", 0.8333, 0.5, 0.2325], ["N", 0.0, 0.8333, 0.2325], ["N", 1.0, 0.3333, 0.2325], ["H", 0.3333, 1.0, 0.254], ["H", 0.1667, 0.1667, 0.254], ["H", 0.3333, 0.5, 0.254], ["H", 0.5, 0.8333, 0.254], ["H", 0.6667, 0.6667, 0.254], ["H", 0.6667, 0.1667, 0.254], ["H", 0.8333, 0.5, 0.254], ["H", 0.0, 0.8333, 0.254], ["H", 1.0, 0.3333, 0.254], ["O", 0.8431, 0.7139, 0.9634], ["O", 0.2022, 0.8766, 0.7239], ["Al", 0.5064, 0.7438, 0.8248], ["O", 0.2649, 0.5393, 0.6736], ["O", 0.2878, 0.1452, 0.7243], ["O", 0.659, 0.6293, 0.6919], ["Al", 0.0633, 0.8654, 0.7026], ["Al", 0.7911, 0.315, 0.6529], ["Al", 0.8246, 0.0274, 0.6451], ["O", 0.5281, 0.0289, 0.9562], ["O", 0.1903, 0.7085, 0.7679], ["O", 0.9426, 0.8801, 0.8274], ["O", 0.3592, 0.1351, 0.6283], ["Al", 0.0325, 0.0398, 0.8928], ["B", 0.813, 0.1429, 0.7448], ["O", 0.6437, 0.8229, 0.8521], ["B", 0.5907, 0.3676, 0.7479], ["Al", 0.5159, 0.1861, 0.9404], ["O", 0.2892, 0.6104, 0.961], ["Al", 0.5824, 0.2297, 0.6997], ["O", 0.6588, 0.3842, 0.7221], ["N", 0.0635, 0.0015, 0.937], ["Al", 0.8842, 0.8059, 0.7449], ["O", 0.9708, 0.7821, 0.6714], ["O", 0.177, 0.816, 0.9626], ["Al", 0.6858, 0.5757, 0.6552], ["N", 0.4477, 0.6764, 0.7411], ["O", 0.4742, 0.5346, 0.9154], ["Al", 0.2637, 0.6028, 0.7495], ["O", 0.6067, 0.8795, 0.7943], ["Al", 0.0956, 0.7028, 0.7377], ["O", 0.1544, 0.4495, 0.7662], ["O", 0.4692, 0.9631, 0.6284], ["O", 0.8692, 0.9563, 0.877], ["B", 0.377, 0.503, 0.8585], ["O", 0.6207, 0.1574, 0.8078], ["Al", 0.9397, 0.6159, 0.6535], ["O", 0.4022, 0.6721, 0.6298], ["Al", 0.584, 0.7211, 0.7134], ["N", 0.8686, 0.2062, 0.958], ["Al", 0.5909, 0.9324, 0.9367], ["O", 0.5156, 0.2306, 0.7559], ["Al", 0.3425, 0.4613, 0.9435], ["O", 0.9451, 0.4682, 0.6294], ["Al", 0.6893, 0.8648, 0.8909], ["O", 0.1767, 0.4153, 0.6269], ["Al", 0.2453, 0.6813, 0.6856], ["N", 0.5203, 0.4927, 0.6342], ["O", 0.0591, 0.555, 0.8344], ["Al", 0.6098, 0.4997, 0.7985], ["Al", 0.3272, 0.9699, 0.6468], ["O", 0.8371, 0.174, 0.7734], ["O", 0.7143, 0.7782, 0.743], ["O", 0.19, 0.3298, 0.9637], ["O", 0.7603, 0.3631, 0.857], ["O", 0.5684, 0.8406, 0.6867], ["Al", 0.126, 0.1941, 0.9379], ["O", 0.2133, 0.8048, 0.8621], ["B", 0.0025, 0.8597, 0.8037], ["Al", 0.8262, 0.9367, 0.841], ["Al", 0.4796, 0.1627, 0.7898], ["O", 0.3054, 0.3107, 0.6583], ["Al", 0.1596, 0.6487, 0.948], ["O", 0.3114, 0.9658, 0.9159], ["O", 0.9581, 0.8403, 0.7777], ["N", 0.5447, 0.2843, 0.9077], ["Al", 0.5898, 0.6875, 0.9353], ["O", 0.0981, 0.6292, 0.6642], ["B", 0.9119, 0.6604, 0.8904], ["Al", 0.1227, 0.1228, 0.7336], ["Al", 0.6649, 0.3257, 0.8251], ["O", 0.753, 0.7768, 0.9162], ["Al", 0.2601, 0.8345, 0.7938], ["Al", 0.7722, 0.5552, 0.7061], ["Al", 0.4677, 0.3023, 0.6448], ["O", 0.3518, 0.7837, 0.8168], ["O", 0.9377, 0.6856, 0.8617], ["O", 0.9314, 0.2392, 0.7301], ["Al", 0.8963, 0.5358, 0.8385], ["O", 0.0064, 0.7694, 0.9079], ["O", 0.4029, 0.4066, 0.8659], ["Al", 0.0881, 0.8607, 0.8505], ["O", 0.6383, 0.8374, 0.9612], ["Al", 0.056, 0.9214, 0.6479], ["Al", 0.864, 0.1783, 0.9196], ["Al", 0.4423, 0.3697, 0.9009], ["Al", 0.97, 0.2159, 0.6944], ["Al", 0.8451, 0.3573, 0.9494], ["O", 0.1895, 0.0123, 0.674], ["N", 0.7656, 0.5063, 0.8125], ["O", 0.3503, 0.8479, 0.6699], ["O", 0.5016, 0.3043, 0.8109], ["Al", 0.0924, 0.4695, 0.6526], ["O", 0.6404, 0.3055, 0.6308], ["O", 0.2885, 0.2971, 0.9217], ["O", 0.3546, 0.1364, 0.9612], ["O", 0.8226, 0.1734, 0.6296], ["O", 0.8076, 0.5452, 0.9012], ["N", 0.3587, 0.6046, 0.8489], ["Al", 0.2045, 0.8125, 0.8985], ["O", 0.8329, 0.6632, 0.6295], ["O", 0.1596, 0.8699, 0.6279], ["Al", 0.5789, 0.7415, 0.7692], ["O", 0.5291, 0.7881, 0.9135], ["O", 0.6845, 0.1814, 0.6796], ["Al", 0.6408, 0.0203, 0.6993], ["O", 0.5573, 0.6334, 0.8008], ["O", 0.7023, 0.0348, 0.734], ["O", 0.6689, 0.88, 0.6321], ["N", 0.9281, 0.6844, 0.7259], ["O", 0.9606, 0.3379, 0.6727], ["O", 0.8339, 0.0784, 0.8256], ["O", 0.0193, 0.1835, 0.9086], ["O", 0.9957, 0.952, 0.7232], ["O", 0.1742, 0.6577, 0.9126], ["Al", 0.2739, 0.1963, 0.6869], ["O", 0.9927, 0.5149, 0.9622], ["Al", 0.2207, 0.9793, 0.9436], ["Al", 0.4944, 0.8342, 0.6492], ["O", 0.4965, 0.0587, 0.7146], ["O", 0.1354, 0.0055, 0.8715], ["Al", 0.7161, 0.0646, 0.8011], ["O", 0.1748, 0.6218, 0.719], ["N", 0.7795, 0.4844, 0.6716], ["O", 0.6738, 0.3194, 0.9614], ["O", 0.8323, 0.0542, 0.6815], ["O", 0.7154, 0.0264, 0.9096], ["O", 0.4591, 0.2411, 0.6798], ["Al", 0.0322, 0.2813, 0.7654], ["Al", 0.3436, 0.483, 0.6474], ["O", 0.0892, 0.1643, 0.7656], ["O", 0.4985, 0.5478, 0.9648], ["O", 0.9675, 0.9985, 0.6315], ["Al", 0.2298, 0.666, 0.8435], ["O", 0.1246, 0.211, 0.7014], ["O", 0.6032, 0.4782, 0.7615], ["Al", 0.3561, 0.0356, 0.7363], ["Al", 0.7212, 0.3658, 0.8932], ["Al", 0.9098, 0.8119, 0.9338], ["O", 0.125, 0.8557, 0.8125], ["O", 0.3517, 0.9987, 0.7756], ["O", 0.8326, 0.3201, 0.9128]]}, "definitions": "The barrier for holes is the channel's valence edge less the insulator's, and that for electrons is the insulator's conduction edge less the channel's. By our own rule, the glass's valence edge passes over one filled level for every 20 anions, which in oxides usually puts it 0.2 to 0.7 eV under the highest, and with nitrogen can put it further. Its conduction edge passes over up to as many empty levels that are spread over fewer than ten atoms.", "run_times": ["r²SCAN and HSE06 on the channel's crystal (4 atoms): 11 s on 16 vCPUs (Intel Xeon).", "melt, quench and vibrations of the glass with PET-MAD, 6 runs (124 atoms): 2,719 to 2,850 s each on 4 vCPUs (AMD EPYC).", "r²SCAN relaxation of the glass in the DFT code, 6 runs (124 atoms): 124 to 385 s each on 16 vCPUs (AMD EPYC, Intel Xeon).", "levels of the glass in the DFT code, once with HSE06 and twice with dielectric-dependent PBE0, 6 runs (124 atoms): 213 to 291 s each on 16 vCPUs (Intel Xeon).", "melt and quench of the insulator on the channel with PET-MAD, 10 runs (310 atoms): 1,317 to 3,810 s each on 16 vCPUs (AMD EPYC, Intel Xeon).", "r²SCAN relaxation of the stack in the DFT code, 10 runs (400 atoms): 269 to 1,374 s each on 16 vCPUs (AMD EPYC, Intel Xeon)."]}